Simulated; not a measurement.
{"series": "Mo(CH2CHCH2)* + O* → Mo(CH2CCH2)* + OH*, on the clean faces of conductors", "what_changes": "the face", "about": "These values are gathered from the members' own records, and the series may have further members that aren't given here. A pair of members is compared in the methods that have both. The methods disagree on it if two put it in opposite orders, each by more than any stated margin, and it's otherwise too close to tell if one is within that margin. Signs are counted likewise. A percentage is null where the mean size is within the margin. Agreement between methods doesn't show that they're right.", "quantities": [{"quantity": "the reaction's energy, in eV", "methods_and_checks": ["Plane-wave PAW DFT. rev-vdW-DF2 made the structures and vibrations, from starts that learned potentials proposed, and r²SCAN+rVV10, optB88-vdW and RPBE are single points on those structures. optB88-vdW is close kin to rev-vdW-DF2, so their agreement shows little, and RPBE has no dispersion, so it binds large fragments too weakly. A star marks what is adsorbed. Each fragment is alone in its cell on a clean face, where a film that grows is crowded and rough. Energies are electronic, with no zero-point energy unless they say so. Against 9 binding energies of H, O and small molecules on Ru, Rh and Ir, derived from measurements, the mean absolute error was 0.33 eV (29% of the mean size) in rev-vdW-DF2, 0.49 (43%) in r²SCAN+rVV10, 0.33 (29%) in optB88-vdW and 0.29 (25%) in RPBE. In rev-vdW-DF2, all of them were too strong. RPBE's error is mostly that of NH₃ and two alkanes, which it binds too weakly or not at all. In rev-vdW-DF2, 7 differences between them of over 0.2 eV (0.61 on average) were 25% off, and 100% had the right sign. So rev-vdW-DF2 missed our pass mark (0.2 eV and 25%, with differences under 50% off and 85% right in sign). Trends between faces are barely tested. No measured case had a halogen, a precursor or a large ligand, or was on Mo or a compound. In all 26 whole reactions that were checked against tabulated enthalpies (of metal halides, carbonyls and RuO₄), all four methods put the way from the gaseous precursor to the film too far uphill, by a mean 1.6 to 1.9 eV a molecule (47% to 57% of the mean size). Their spread doesn't show this error, and how it's shared among the steps is unknown."], "members": [{"member": "Mo(111)", "rev-vdW-DF2": 0.58, "r²SCAN+rVV10": 0.52, "optB88-vdW": 0.62, "RPBE": 0.55}, {"member": "Mo(321)", "rev-vdW-DF2": 0.63, "r²SCAN+rVV10": 0.66, "optB88-vdW": 0.66, "RPBE": 0.66}], "agreement": {"margin": 0.05, "all methods but RPBE": {"on_each_member's_sign": {"agree": 2, "disagree": 0}, "on_each_pair's_order": {"agree": 0, "disagree": 0, "too_close_to_tell": 1}}, "all methods": {"on_each_member's_sign": {"agree": 2, "disagree": 0}, "on_each_pair's_order": {"agree": 0, "disagree": 0, "too_close_to_tell": 1}}, "r²SCAN+rVV10 against rev-vdW-DF2": {"on_each_member's_sign": {"agree": 2, "disagree": 0}, "on_each_pair's_order": {"agree": 0, "disagree": 0, "too_close_to_tell": 1}, "mean_difference": -0.015, "mean_absolute_difference_as_percent_of_the_mean_size": 7.4, "mean_absolute_difference_in_changes_between_members_as_percent_of_their_mean_size": 180.0}, "optB88-vdW against rev-vdW-DF2": {"on_each_member's_sign": {"agree": 2, "disagree": 0}, "on_each_pair's_order": {"agree": 0, "disagree": 0, "too_close_to_tell": 1}, "mean_difference": 0.035, "mean_absolute_difference_as_percent_of_the_mean_size": 5.8, "mean_absolute_difference_in_changes_between_members_as_percent_of_their_mean_size": 20.0}, "RPBE against rev-vdW-DF2": {"on_each_member's_sign": {"agree": 2, "disagree": 0}, "on_each_pair's_order": {"agree": 0, "disagree": 0, "too_close_to_tell": 1}, "mean_difference": 0.0, "mean_absolute_difference_as_percent_of_the_mean_size": 5.0, "mean_absolute_difference_in_changes_between_members_as_percent_of_their_mean_size": 120.0}}}, {"quantity": "the barrier, as the rise from the reactants to the highest of them, the top and the products, in eV", "methods_and_checks": ["Plane-wave PAW DFT. rev-vdW-DF2 made the structures and vibrations, from starts that learned potentials proposed, and r²SCAN+rVV10, optB88-vdW and RPBE are single points on those structures. optB88-vdW is close kin to rev-vdW-DF2, so their agreement shows little, and RPBE has no dispersion, so it binds large fragments too weakly. A star marks what is adsorbed. Each fragment is alone in its cell on a clean face, where a film that grows is crowded and rough. Energies are electronic, with no zero-point energy unless they say so. Against 15 barriers of small molecules on Ru, Rh, Ir and NiAl, derived from measurements (three are those of functionals that match molecular beams, one of them RPBE), the mean absolute error was 0.41 eV (46% of the mean size) in rev-vdW-DF2, 0.50 (55%) in r²SCAN+rVV10, 0.35 (39%) in optB88-vdW and 0.16 (18%) in RPBE. On average rev-vdW-DF2 put the 7 from the gas 0.56 eV (77%) too low, the 5 splittings on the surface 0.29 eV (31%) too low and the 3 recombinations 0.28 eV (22%) too high. In rev-vdW-DF2, 29 differences between them of over 0.2 eV (0.87 on average) were 58% off, and 86% had the right sign. So rev-vdW-DF2 missed our pass mark (0.2 eV and 25%, with differences under 50% off and 85% right in sign). RPBE met it. Trends between faces are barely tested. No measured case had a halogen, a precursor or a large ligand, or was on Mo or a silicide. In all 26 whole reactions that were checked against tabulated enthalpies (of metal halides, carbonyls and RuO₄), all four methods put the way from the gaseous precursor to the film too far uphill, by a mean 1.6 to 1.9 eV a molecule (47% to 57% of the mean size). Their spread doesn't show this error, and how it's shared among the steps is unknown."], "members": [{"member": "Mo(111)", "rev-vdW-DF2": 1.26, "r²SCAN+rVV10": 1.36, "optB88-vdW": 1.32, "RPBE": 1.16}, {"member": "Mo(321)", "rev-vdW-DF2": 1.55, "r²SCAN+rVV10": 1.71, "optB88-vdW": 1.59, "RPBE": 1.65}], "agreement": {"margin": 0.05, "all methods but RPBE": {"on_each_member's_sign": {"agree": 2, "disagree": 0}, "on_each_pair's_order": {"agree": 1, "disagree": 0}}, "all methods": {"on_each_member's_sign": {"agree": 2, "disagree": 0}, "on_each_pair's_order": {"agree": 1, "disagree": 0}}, "r²SCAN+rVV10 against rev-vdW-DF2": {"on_each_member's_sign": {"agree": 2, "disagree": 0}, "on_each_pair's_order": {"agree": 1, "disagree": 0}, "mean_difference": 0.13, "mean_absolute_difference_as_percent_of_the_mean_size": 9.3, "mean_absolute_difference_in_changes_between_members_as_percent_of_their_mean_size": 20.7}, "optB88-vdW against rev-vdW-DF2": {"on_each_member's_sign": {"agree": 2, "disagree": 0}, "on_each_pair's_order": {"agree": 1, "disagree": 0}, "mean_difference": 0.05, "mean_absolute_difference_as_percent_of_the_mean_size": 3.6, "mean_absolute_difference_in_changes_between_members_as_percent_of_their_mean_size": 6.9}, "RPBE against rev-vdW-DF2": {"on_each_member's_sign": {"agree": 2, "disagree": 0}, "on_each_pair's_order": {"agree": 1, "disagree": 0}, "mean_difference": 0.0, "mean_absolute_difference_as_percent_of_the_mean_size": 7.1, "mean_absolute_difference_in_changes_between_members_as_percent_of_their_mean_size": 69.0}}}]}